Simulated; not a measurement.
{"formula": "Th3P2N2", "space_group": "R-3m", "property": "effective masses", "method": {"name": "r²SCAN without spin–orbit coupling or phonons, as the bare bands' conductivity masses, averaged over each edge's carriers at 300 K", "program": "The DFT code and BoltzTraP2 26.3.1", "known_error": "We have no test on the bands of thorium, whose masses depend strongly on the functional."}, "notes": ["A carrier's mass is the harmonic mean over directions.", "The distance to the next band is the least at one k-point, among the states within 0.1 eV of the edge.", "In reality an actinide's 5f bands are much changed by spin–orbit coupling and by correlation, which are left out, so the figures for any edge that is made of them are only a rough guide.", "Coordinates of k are in the reciprocal axes of the conventional cell.", "The remaining notes are on the crystal's structure and ground state.", "The gap in r²SCAN is typically 20 to 30% too narrow, by our tests."], "caution": "Some of these results are doubtful; see the notes after them.", "values": {"electron_mass_mₑ": 0.75, "electron_masses_by_direction_mₑ": {"in the ab plane": 0.54, "along c": 3.4}, "electron_density_of_states_mass_mₑ": 2.1, "effective_density_of_conduction_states_at_300_K_per_cm3": 7.6e+19, "conduction_bottom_at": "zone-boundary point k = (0, 0.5, 1)", "distance_to_the_next_conduction_band_eV": 1.24, "hole_mass_mₑ": 1.2, "hole_masses_by_direction_mₑ": {"in the ab plane": 0.98, "along c": 2.1}, "hole_density_of_states_mass_mₑ": 2.4, "effective_density_of_valence_states_at_300_K_per_cm3": 9.3e+19, "valence_top_at": "Γ", "distance_to_the_next_valence_band_eV": 0.1}, "structure": {"cell": {"a": 4.091, "c": 31.369}, "sites": [["Th", "3a", 0, 0, 0], ["Th", "6c", 0, 0, 0.2129], ["P", "6c", 0, 0, 0.3861], ["N", "6c", 0, 0, 0.1378]], "relaxed_in": "r²SCAN", "starting_structure": "a calculated one, made by putting other elements into a structure from the Materials Project or the Crystallography Open Database and relaxing it with the learned potential PET-OMat"}, "ground_state": {"method": "r²SCAN", "program": "dft", "energy_above_hull_meV_per_atom": 0, "magnetic_order": "none"}, "notes_on_the_results": {"notes": ["With spin–orbit coupling the valence top is at a point near k = (0.33, 0.33, 0.33), so the holes' masses may differ from these."]}, "run_times": {"this_property": ["r²SCAN single point with band energies, 2 runs (7 atoms, 100 k-points): 7 s (bands at 9 k-points) and 10 s (bands at 49 k-points) on 4 vCPUs (Intel Xeon).", "r²SCAN single point with band energies, 4 runs (7 atoms, 100 k-points): from 10 s (bands at 252 k-points) to 12 s (bands at 292 k-points) on 16 vCPUs (Intel Xeon), summing to 44 s.", "BoltzTraP2, band interpolation and Boltzmann transport (7 atoms, 4 bands, 562 irreducible k-points): 23 s on 4 vCPUs (AMD EPYC).", "Together these used 14 vCPU-minutes."]}}